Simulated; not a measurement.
{"formula": "MgCd3", "space_group": "P6_3/mmc", "property": "plasma frequency and Fermi velocity", "method": {"name": "r²SCAN", "program": "The DFT code and BoltzTraP2 26.3.1", "known_error": "In our tests on 28 metals, its plasma frequencies missed the measured ones by 13% in the median and were mostly too high, most of all in the magnets Fe and FeSn, at 1.7 and 2.6 times the measured."}, "notes": ["BoltzTraP2 interpolated the bands from 672 irreducible k-points. The sums over the Fermi surface are at 300 K, without spin–orbit coupling. The plasma frequency is Drude's, unscreened. All electrons are taken to have one mean free path λ, which isn't calculated. Correlations that make electrons heavier are left out."], "values": {"plasma_frequency_eV": 6.6, "rms_fermi_velocity_1e5_m_per_s": 11.1, "resistivity_times_mean_free_path_1e-16_ohm_m2": 13.2, "lowest_plasma_frequency_eV": 6.56, "highest_plasma_frequency_eV": 6.68, "resistivity_times_mean_free_path_along_best_axis_1e-16_ohm_m2": 12.8, "resistivity_times_mean_free_path_along_worst_axis_1e-16_ohm_m2": 13.4}, "structure": {"cell": {"a": 6.308, "c": 4.879}, "sites": [["Mg", "2c", "1/3", "2/3", 0.25], ["Cd", "6h", 0.833, 0.666, 0.25]], "relaxed_in": "r²SCAN", "starting_structure": "a measured one from the Crystallography Open Database"}, "ground_state": {"method": "r²SCAN", "program": "dft", "energy_above_hull_meV_per_atom": 0, "magnetic_order": "none"}, "notes_on_the_results": {"notes": ["The plasma frequency is 6.56 eV in the ab plane and 6.68 along c, with a root mean square of 6.60. On their own k-mesh, these sums have 0.28 states per eV and atom at the Fermi level.", "The resistivity times λ is 13.4 × 10⁻¹⁶ Ω m² in the ab plane and 12.8 along c, with a harmonic mean of 13.2."]}, "run_times": {"this_property": ["r²SCAN single point with band energies, 2 runs (8 atoms, 392 k-points): 15 s (bands at 60 k-points) and 19 s (bands at 128 k-points) on 4 vCPUs (AMD EPYC).", "r²SCAN single point with band energies, 5 runs (8 atoms, 392 k-points): from 11 s to 16 s (both of those: bands at 320 k-points) on 16 vCPUs (AMD EPYC), summing to 63 s.", "BoltzTraP2, band interpolation and Boltzmann transport, 4 runs (8 atoms, 7 bands): from 11 s (60 irreducible k-points) to 16 s (672 irreducible k-points) on 4 vCPUs (AMD EPYC), summing to 53 s.", "Together these used 23 vCPU-minutes."]}}